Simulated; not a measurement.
{"property": "how strain changes a point defect's energies", "host": "θ-phase CuAl2", "formula": "CuAl2", "defect": "Nb on a site of Al", "symbol": "Nb_Al", "method": "Plane-wave PAW DFT, in a supercell of 96 sites with 6×6×6 k-points, Methfessel–Paxton smearing of 0.2 eV and the defect's own symmetry, at 0 K and without vibrations, dispersion or spin–orbit coupling. It started on that site and was rattled and relaxed, and no other site was searched. PBEsol relaxed the atoms to 0.005 eV/Å without strain, and to 0.01 at each strain of the series. r²SCAN and RPBE each moved the atoms again, without strain. Each method has its own lattice and elastic constants, and its cutoff's middle is 390 eV in PBEsol, 450 eV in r²SCAN and 390 eV in RPBE. Each relaxed cell was searched for lower electronic states of that symmetry. A strained one starts from the unstrained structure and magnetic order, so another form may come lower under strain. Dipoles come from the stress less the perfect supercell's, averaged over the defect's own symmetry.", "known_error": "On about 4×4×4 k-points the main method (PBEsol, or RPBE in Fe, Co and Ni) missed 63 measured volumes of solutes and vacancies in elemental metals by just over 25% of their mean size on average, with every clear sign right, which narrowly fails a mark that was set beforehand. It was worst in iron and for both vacancies that were checked, whose contractions came out about twice the measured ones. No compound was checked. The series' departures from straight lines depend on the k-mesh, and are unsure.", "definitions": "Strain and stress are positive in tension. The conventional cell's a lies along x and its b in the plane of x and y, and tensors are listed as xx, yy, zz, yz, xz and xy. The elastic dipole is minus the formation energy's slope in the strain, with the atoms' chemical potentials fixed. The relaxation volume is that energy's slope in the pressure, where 1 Å³ is 6.24 meV/GPa. It's the crystal's change of volume at a fixed number of sites. An atom's listed neighbours are only its nearest, and may leave out bonds that are over about a tenth longer. Under biaxial strain the crystal is a film on the named plane with a free face, and under uniaxial stress a bar along the named direction with free sides, both by linear elasticity.", "notes": ["In this host the slopes under biaxial strain or uniaxial stress may depend on the k-mesh. In three of eight repeats on a finer k-mesh in non-cubic metals, a single defect's slope under biaxial strain or uniaxial stress moved by 12 to 17%, while its volume held."], "host_crystal": {"space_group": "I4/mcm", "a_b_c_Å": {"PBEsol": [5.999, 5.999, 4.818], "r²SCAN": [6.001, 6.001, 4.8], "RPBE": [6.107, 6.107, 4.913]}, "volume_per_atom_Å3": {"PBEsol": 14.45, "r²SCAN": 14.4, "RPBE": 15.27}, "bulk_modulus_GPa": {"PBEsol": 109, "r²SCAN": 114, "RPBE": 94}, "elastic_constants_in_PBEsol_GPa": {"C11": 186, "C12": 78, "C13": 65, "C33": 194, "C44": 33, "C66": 54}}, "structure_in_PBEsol": {"point_group_within_0.04_Å": "mm2", "in_words": "One Nb has 1 Al at 2.64 Å, 4 Cu at 2.77 Å and 4 Al at 2.90 Å, and lies 0.47 Å from a site of Al, which in the perfect crystal has 5 neighbours at a mean 2.59 Å. The host's other largest moves are Al by 0.41 Å.", "nearest_atoms_Å": ["Nb 0.00 0.00 0.00", "Al -1.87 -1.87 0.00", "Cu -0.66 2.41 1.20", "Cu -0.66 2.41 -1.20", "Cu 2.41 -0.66 -1.20", "Cu 2.41 -0.66 1.20", "Al 0.35 -1.55 2.42", "Al -1.55 0.35 2.42", "Al -1.55 0.35 -2.42", "Al 0.35 -1.55 -2.42"]}, "Bader_charges_and_volumes_in_PBEsol": "Nb +0.23 e and 18.8 Å³; the perfect host's Al +0.90 e and 11.9 Å³; the perfect host's Cu -1.81 e and 19.5 Å³", "elastic_dipole_eV": {"PBEsol": [-0.5, -0.5, 1.2, 0.0, 0.0, -0.9], "r²SCAN": [-0.5, -0.5, 5.0, 0.0, 0.0, -1.2], "RPBE": [-0.9, -0.9, 2.3, 0.0, 0.0, -1.0]}, "relaxation_volume_Å3": {"PBEsol": 0.1, "r²SCAN": 1.9, "RPBE": 0.3}, "slopes_of_the_formation_energy": {"meV_per_%_of_biaxial_strain": {"(0 0 1)": {"PBEsol": 17, "r²SCAN": 45, "RPBE": 33}}, "meV_per_%_of_strain_under_uniaxial_stress": {"[1 0 0]": {"PBEsol": 6, "r²SCAN": 14, "RPBE": 11}}}, "agreement_of_the_methods": "Each of the defect's volumes and slopes has 3 methods. Of the 3 that aren't close to zero, they agree on every sign, and their range is a median 61% of the largest size.", "series_in_PBEsol": {"hydrostatic_pressure": {"volume_change_%": [-1.5, 0.0, 1.5], "pressure_GPa": [1.69, 0.0, -1.58], "defect": {"change_in_formation_energy_meV": [3, 0, 0], "mean_distance_from_Nb_to_its_5_nearest_Al_Å": [2.834, 2.846, 2.858]}}, "biaxial_strain_on_(0 0 1)": {"strain_%": [-2.0, -1.0, 0.0, 1.0, 2.0], "stress_GPa": [-4.53, -2.26, 0.0, 2.13, 4.16], "volume_change_per_unit_strain": 1.33, "defect": {"change_in_formation_energy_meV": [-42, -28, 0, 2, -17], "mean_distance_from_Nb_to_its_5_nearest_Al_Å": [2.83, 2.831, 2.846, 2.863, 2.864]}}, "uniaxial_stress_along_[1 0 0]": {"strain_%": [-1.0, 0.0, 1.0], "stress_GPa": [-1.43, 0.0, 1.45], "volume_change_per_unit_strain": 0.44, "defect": {"change_in_formation_energy_meV": [-11, 0, -1], "mean_distance_from_Nb_to_its_5_nearest_Al_Å": [2.838, 2.846, 2.854]}}}, "run_times": ["PBEsol relaxation, in the DFT code (96 atoms): 23 s on 32 vCPUs (AMD EPYC).", "PBEsol relaxation and search for lower states of the perfect supercell, in the DFT code (96 atoms): 37 s on 32 vCPUs (AMD EPYC).", "PBEsol relaxation and search for lower states, in the DFT code (96 atoms): 393 s on 32 vCPUs (Intel Xeon).", "PBEsol relaxations and searches for lower states under strain of the perfect supercell, in the DFT code, 3 runs (96 atoms): 70 to 139 s each on 32 vCPUs (AMD EPYC).", "PBEsol relaxations and searches for lower states under strain, in the DFT code, 3 runs (96 atoms): 886 to 1,687 s each on 32 vCPUs (AMD EPYC, Intel Xeon).", "r²SCAN relaxation and search for lower states of the perfect supercell, in the DFT code (96 atoms): 51 s on 32 vCPUs (AMD EPYC).", "r²SCAN relaxation and search for lower states, in the DFT code (96 atoms): 761 s on 32 vCPUs (AMD EPYC).", "RPBE relaxation and search for lower states of the perfect supercell, in the DFT code (96 atoms): 33 s on 32 vCPUs (AMD EPYC).", "RPBE relaxation and search for lower states, in the DFT code (96 atoms): 760 s on 32 vCPUs (Intel Xeon)."]}